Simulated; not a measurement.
{"title": "Selective deposition: Hf(NMe₂)₄ [tetrakis(dimethylamido)hafnium] on a layer of the inhibitor CF₃COOH [trifluoroacetic acid] on bare W(110)", "layer": {"each_molecule_binds_by": "CF₃COOH → C₂OF₃* + O* + ½ H₂", "molecules_in_the_full_cell": 5, "molecules_per_nm2": 3.4, "note": "The layer is taken as given here, whether or not it would form and last at a process's temperature."}, "notation": "A star marks what is bound to the surface, and an inhibitor's group is written as its formula in square brackets.", "series": [{"series": "Selective deposition: Hf(NMe₂)₄ [tetrakis(dimethylamido)hafnium] on a layer of CF₃COOH [trifluoroacetic acid] on each surface", "what_changes": "the surface"}, {"series": "Selective deposition: each precursor on a layer of CF₃COOH [trifluoroacetic acid] on bare W(110)", "what_changes": "the precursor"}, {"series": "Selective deposition: Hf(NMe₂)₄ [tetrakis(dimethylamido)hafnium] on a layer of each inhibitor on bare W(110)", "what_changes": "the inhibitor"}], "method": {"slab": "The slab was cut from the bulk crystal, with 4 atomic layers. The lowest 2 are held at the bulk's places. Its pattern was then repeated in a wider cell. Learned potentials proposed the layer's packing. For this record DFT relaxed all but the 42 held atoms of the slab's 119 (W₈₄C₁₀O₁₀F₁₅), in a periodic cell of 12.94 by 12.94 Å at 118° (1.48 nm²) that is 30 Å high. Those atoms and that height are the full layer's.", "dft": "Plane-wave PAW DFT, with a cutoff of 570 eV (around which the plane waves fade out), a 2×2 mesh of k-points shifted from Γ by 0.5 and 0.5 of a step, Gaussian smearing of 0.2 eV and a dipole correction. Each gas is one molecule in a box, at the same cutoff. Structures were converged on r²SCAN+rVV10's own forces, to 0.05 eV/Å, or at worst 0.1, unless a doubt says otherwise, by our optimiser, in which a learned potential only chooses the next point. Each energy is then a single point with a search for lower electronic states, magnetic ones included. The values in optB88-vdW and rev-vdW-DF2 are such single points on r²SCAN+rVV10's structures, and not those methods' own minima or saddles.", "search": "The structures were proposed by the potential PET-MAD (PET-MAD-S 1.6, learned from r²SCAN without spin), with D3(BJ) added. For binding, the whole precursor was dropped on the layer from up to 32 starts, and the lowest were briefly annealed with the layer. A reaction's own start counts as bound too, unless the potential's way in to it has a hump that would hinder it. A lower start behind such a hump is noted, or listed as a reaction if it binds by over 1.8 eV. Each search's energies count from the lowest, in DFT, of a few forms of the layer alone, among them any lower one that it had itself made. These reactions were searched, unless a note says otherwise: the sort that is fastest on the clean face and up to two others, at the roomiest places that the layer leaves, and the likeliest of a few sorts of attack on the inhibitor. For each, the precursor was lowered into the layer from up to 32 starts, held with its bonds half made, and annealed. The lowest structures were climbed to saddles, or scanned along those bonds. Where the top was low, the precursor was also drawn back out by stages, to look for a higher point on its way in. DFT then converged the best path's top and its products, but didn't follow the path between them. A saddle has a negative curvature in DFT along the reacting bonds, and may have soft unstable motions besides. Where none was reached, the top is a structure that springs held, without the springs' energy, which can lie above or below the true saddle. Where the way in has a top too, the values are for the one whose free energy at 500 K is estimated to be higher, and each rate takes whichever is higher by its own method and temperature. A second learned potential also annealed some of the best structures, and its structure is used where DFT found that clearly lower. A lower pose or path, or another reaction altogether, may exist.", "states": "All of these are r²SCAN+rVV10's, unless a key names another method. An atom's number is its place in the cell, and a bonded neighbour is any atom within about 1.3 times the sum of the covalent radii, which at a saddle can be a mere contact. Energies count from the surface before the step, with any arriving gas far away. The dipole is the whole cell's, and is positive where its positive end is on top. The room above a site is the mean distance to the inhibitors' nearest heavy atom from points 1.5, 3 and 4.5 Å above it, each counted up to 6 Å. Positions are those of the precursor and the atoms that hold it, with the vacuum along +z.", "rates": "Rates are by transition-state theory, from each named method's energies on r²SCAN+rVV10's structures, with a value for each temperature. The spread is the range of the methods' logarithms. rev-vdW-DF2 and optB88-vdW are close kin, so their agreement shows little. Gases are ideal, with their translation, rigid rotation, symmetry number and spin. Estimated vibrations come from a rule of ours, which turns a gas's rigid motions into soft vibrations and is fitted to calculated ones, so their prefactors are only typical ones. On 919 calculated states, most of them outside that fit, it misses the free energy's thermal part by 12% on average (about 13-fold in a rate at 280 °C), and by far more with bulky ligands, so it's shifted to match a like calculated state where there is one. For a bulky precursor that is bonded or reacting on an insulator's layer, that shift instead comes from fits of ours to how tightly its structure is held, made on about 4,000 calculated states. With each face left out in turn, they miss those states' thermal part by 5% on average (about threefold in a rate at 250 °C). They're less sure in the most crowded states, and at a top that is no saddle. On a conductor's layer the same fits are used, and are less sure, since they were made on insulators. They're corrected there by half of their mean miss on the clean face, for that precursor or else for others. Every site is taken to cover 0.2 nm², to match the calculated one, to ignore its neighbours and to trap each molecule that strikes it while it's empty. Desorption follows from that by detailed balance. “At once” marks a constant over kT/h, about 10¹³ s⁻¹, where this theory fails and no spread is given. A reaction's rate is how fast an unreacted site is converted for good, if that were its only reaction. A product can fall back until its by-product leaves, or until a further step uses it up, which is assumed to take a second. Only the time that a site spends unreacted is counted, so a rate can exceed that step's. A reaction with no barrier, whose product lies below the bound molecule, is taken straight from the gas, with no wait as that molecule, so its rate is an upper limit. An H atom that splits off an arriving molecule on a metal is assumed not to return. The rate includes the wait for a molecule, so it can't exceed the collisions, and methods that all reach that limit may still differ on the barrier. Tunnelling, other conformers and a weakly bound molecule's free gliding are left out, so the spread isn't the whole error. These are single steps on an ideal face, and not rates of growth."}, "known_errors": ["This method's transition states missed our check against measurements: r²SCAN+rVV10 put 18 of 19, mostly of small molecules on silicon and metals, lower against the gas than experiments do, and was off by 0.38 eV on average (76% of their mean size, or 3.7 decades in a rate at 250 °C), and rev-vdW-DF2 by 0.30 eV (59%). A second check judged r²SCAN+rVV10's mean errors by pass marks that we fixed beforehand. Its measurements are mostly of small molecules, and its desorptions mostly of weakly bound ones, near 200 K. The 55 free-energy barriers to desorption from metals were 22% off, mostly too high, which passes, but is no better than guessing one value for all (rev-vdW-DF2 was 30% off, mostly too low, and misses). Without Au and Ag r²SCAN+rVV10's error is 32%, which would miss. The 31 on bare oxides and graphite were 18% off, which passes (rev-vdW-DF2 was 29% off, and misses). The 20 prefactors of desorption were 1.5 decades off, mostly too high, which only just passes, but is no better than guessing one value for all. The 16 free-energy barriers to a first reaction on metals were 26% off, mostly too low, which misses (rev-vdW-DF2 was 26% off, mostly too low, and misses). The 14 free-energy barriers to a layer's decomposition on metals were 51% off, mostly too high, which misses, and is no better than guessing one value for all (rev-vdW-DF2 was 50% off, and misses). The worst was four times too high, in a perfect layer that left its fragments no free site, and 3 more layers gave no value. The 10 chances that a precursor reacts at a collision were 4.2 decades off, too high in 8, which misses, and is no better than guessing one value for all (rev-vdW-DF2 was 4.0 decades off, too high in 8, and misses). About half of those references are our estimates from the dose that saturates a face, whereas the calculation is for its best site. The 12 chances that H₂ or CH₄ reacts at a collision with a metal were 1.6 decades off, too high in 12, which passes (rev-vdW-DF2 was 1.0 decades off, too high in 10, and passes). The 43 full layers' densities were 27% off, which misses. On metals the outcome was right for 42 of 43 molecules that react on heating, and 18 of 27 that leave whole, which misses. Another 5 of its slowest cases hadn't ended. No rate was checked for a precursor of Mo, Ru or Hf, on a native oxide, or for any precursor on a layer.", "The layer is one packing in a small periodic cell, on an ideal slab, and a missing molecule repeats in every cell. A real layer has a range of gaps, and boundaries and dirt, and can spread aside to make room. A co-reactant can also change it, as by hydrolysing a silane's remaining ligands. So these numbers don't say whether a real film grows. No barrier in a layer has been checked against a measurement.", "Forty cases on layers were searched again, from another seed and with twice the effort. In r²SCAN+rVV10, 76 bound states moved by 0.06 eV on average (5% of the binding), and three were lower by 0.2 to 0.9 eV. 126 reactions' tops moved by 0.15 eV (13% of their mean distance from the gas's level): 12 were lower by 0.2 to 1.3 eV, and 14 higher by 0.2 to 1.0. So the fastest rate at 250 °C moved over a hundredfold on 17 of 75 faces. Both searches share their potentials and their rules for sites, and can miss the same path.", "Outside the rates, energies are electronic ones, extrapolated to no smearing, with no zero-point, thermal or entropy terms and no spin–orbit coupling. They hold for this slab and coverage, and the slab's size wasn't varied for this case.", "These are calculated steps on ideal slabs, and no forecast of whether or where a film grows, even where the methods agree. A rule that we built on such steps called 22 of 50 published cases of selective deposition rightly (44%), where always saying “no selectivity” gets 25."], "on_the_full_layer": {"the_layer_alone": {"room_above_the_roomiest_site_Å": 2.4, "work_function_eV": 5.98, "dipole_e_Å": -0.77}, "binding": {"doubts": ["Some of these results are doubtful; see the notes after them."], "value": {"quantity": "adsorption energy of the whole precursor, which is negative where it binds", "eV": {"r²SCAN+rVV10": -1.31, "optB88-vdW": -1.49, "rev-vdW-DF2": -1.1}, "agreement": "The slab's 3 methods with dispersion agree on the sign, and span 0.39 eV, or 30% of r²SCAN+rVV10's value."}, "held_by": "the charge that it has traded with the surface, with no bond or hydrogen bond, going by distances", "shortest_distances_Å": {"its H to the face's W": 2.32}, "height_of_its_Hf_above_the_undisturbed_layer's_highest_heavy_atom_Å": 1.8, "bader_charge_of_the_bound_molecule_e": 0.49, "notes_on_the_results": {"doubts": ["The bound precursor is partly or wholly an ion, with no bond to the face or the layer. Such ions repel, so this binding holds only for about one to a cell, and doesn't show that they would fill the sites. No hybrid checked that transfer of charge, which semilocal functionals tend to overstate."]}}, "reactions": [{"sort": "scission of one of its C–H bonds", "equation": "Hf(NMe₂)₄ → C₈H₂₃HfN₄* + H*, by C–H scission"}, {"sort": "the reaction of a pose as DFT relaxed it", "equation": "Hf(NMe₂)₄ → its products* (C–H parted)", "outcome": "A pose that the learned potential had reached from the gas, with springs keeping the precursor whole, reacted as DFT relaxed it. No barrier before that pose was searched for.", "doubts": ["Some of these results are doubtful; see the notes after them."], "values": [{"quantity": "reaction energy with all the products on the surface, from the layer and the gas apart", "eV": {"r²SCAN+rVV10": -1.91, "optB88-vdW": -2.07, "rev-vdW-DF2": -1.68}, "agreement": "The slab's 3 methods with dispersion agree on the sign, and span 0.39 eV, or 20% of r²SCAN+rVV10's value."}], "states": [{"state": "the products on the surface", "energy_eV": -1.91, "height_of_its_Hf_above_the_undisturbed_layer's_highest_heavy_atom_Å": 1.9, "bonded_neighbours_Å": {"Hf120": "N140 1.98, N122 2.00, N149 2.00, N131 2.24"}, "bader_charges_e": {"Hf120": 2.37}, "work_function_eV": 3.94, "dipole_e_Å": 0.91}], "notes_on_the_results": {"doubts": ["Its product has a HfC₈H₂₃N₄ with no bond to the face or the layer. Whether that would stay wasn't calculated."]}}], "not_searched": ["No further reaction was searched, since in the learned potential the precursor reacts freely with the face itself."], "rates": {"celsius": [150, 250, 350], "gas_pressure_Pa": 10, "log10_collisions_with_a_site_per_second": [4.1, 4.1, 4.0], "the_whole_molecule": {"vibrations": "estimated", "entropy_of_adsorption_J_per_mol_K_at_250_C_and_1_bar": -215, "desorption": {"log10_prefactor_per_second_at_250_C": 19.1, "arrhenius_activation_energy_eV_at_250_C": {"r²SCAN+rVV10": 1.2, "rev-vdW-DF2": 0.99, "optB88-vdW": 1.37}, "log10_rate_constant_per_second": {"r²SCAN+rVV10": [4.8, 7.5, 9.4], "rev-vdW-DF2": [7.3, 9.6, 11.1], "optB88-vdW": [2.7, 5.9, 8.0], "spread": [4.6, 3.7, 3.1]}}, "log10_share_of_sites_taken_if_it_did_not_react": {"r²SCAN+rVV10": [-0.7, -3.5, -5.3], "rev-vdW-DF2": [-3.1, -5.5, -7.0], "optB88-vdW": [0.0, -1.8, -3.9], "spread": [3.1, 3.7, 3.1]}}, "reactions": [{"equation": "Hf(NMe₂)₄ → C₈H₂₃HfN₄* + H*, by C–H scission"}, {"equation": "Hf(NMe₂)₄ → its products* (C–H parted)", "note": "No barrier was found on the path to its product. By r²SCAN+rVV10 at 250 °C its product mostly falls back, so its rate rests on the assumed further step, and would be higher if that is quicker.", "vibrations": "estimated", "log10_rate_per_site_per_second_if_it_were_the_only_reaction": {"r²SCAN+rVV10": [4.1, 3.4, 0.4], "rev-vdW-DF2": [4.1, 1.3, -1.5], "optB88-vdW": [4.1, 4.0, 1.7], "spread": [0.0, 2.7, 3.2]}}]}}, "on_the_layer_with_one_molecule_missing": {"the_layer_alone": {"room_above_the_roomiest_site_Å": 2.6, "work_function_eV": 5.65, "dipole_e_Å": -0.5}, "binding": {"doubts": ["Some of these results are doubtful; see the notes after them."], "value": {"quantity": "adsorption energy of the whole precursor, which is negative where it binds", "eV": {"r²SCAN+rVV10": -1.46, "optB88-vdW": -1.67, "rev-vdW-DF2": -1.27}, "agreement": "The slab's 3 methods with dispersion agree on the sign, and span 0.40 eV, or 27% of r²SCAN+rVV10's value."}, "held_by": "the charge that it has traded with the surface, with no bond or hydrogen bond, going by distances", "shortest_distances_Å": {"its H to the face's W": 2.2}, "height_of_its_Hf_above_the_undisturbed_layer's_highest_heavy_atom_Å": 1.0, "bader_charge_of_the_bound_molecule_e": 0.45, "notes_on_the_results": {"doubts": ["The bound precursor is partly or wholly an ion, with no bond to the face or the layer. Such ions repel, so this binding holds only for about one to a cell, and doesn't show that they would fill the sites. No hybrid checked that transfer of charge, which semilocal functionals tend to overstate."]}}, "reactions": [{"sort": "scission of one of its C–H bonds", "equation": "Hf(NMe₂)₄ → C₈H₂₃HfN₄* + H*, by C–H scission", "outcome": "DFT converged a saddle, which in the learned potential leads from the whole precursor to the products. On the way in between the inhibitors, the potential found no hump that lay above both its own top of the reaction and a level 1.1 eV under the gas.", "doubts": ["Some of these results are doubtful; see the notes after them."], "values": [{"quantity": "energy of the saddle, from the layer and the gas apart", "eV": {"r²SCAN+rVV10": -1.31, "optB88-vdW": -1.41, "rev-vdW-DF2": -1.03}, "agreement": "The slab's 3 methods with dispersion agree on the sign, and span 0.38 eV, or 29% of r²SCAN+rVV10's value."}, {"quantity": "barrier, from the bound precursor to the saddle", "eV": {"r²SCAN+rVV10": 0.15, "optB88-vdW": 0.26, "rev-vdW-DF2": 0.24}, "agreement": "The slab's 3 methods with dispersion span 0.11 eV, or 73% of r²SCAN+rVV10's value."}, {"quantity": "that top less the same reaction's on the clean face, each from its own reactants apart, in its own cell and at its own best site, which needn't be the same one", "eV": {"r²SCAN+rVV10": 2.31, "optB88-vdW": 1.51, "rev-vdW-DF2": 2.01}, "agreement": "The slab's 3 methods with dispersion agree on the sign, and span 0.80 eV, or 35% of r²SCAN+rVV10's value."}, {"quantity": "reaction energy with all the products on the surface, from the layer and the gas apart", "eV": {"r²SCAN+rVV10": -1.85, "optB88-vdW": -2.0, "rev-vdW-DF2": -1.63}, "agreement": "The slab's 3 methods with dispersion agree on the sign, and span 0.37 eV, or 20% of r²SCAN+rVV10's value."}], "states": [{"state": "the reaction's top", "energy_eV": -1.31, "lengths_Å": {"C114–H117": 1.46, "H117–W75": 3.02, "C114–W70": 3.11}, "height_of_its_Hf_above_the_undisturbed_layer's_highest_heavy_atom_Å": 0.9, "bonded_neighbours_Å": {"W70": "H117 1.98, O105 2.09, 10 W at 2.68 to 3.15", "W75": "O98 2.04, 10 W at 2.64 to 3.21", "C114": "H119 1.09, H118 1.09, N115 1.34", "H117": "W70 1.98"}, "bader_charges_e": {"W70": 0.44, "W75": 0.34, "C114": 0.53, "H117": -0.24}, "work_function_eV": 4.38, "dipole_e_Å": 0.55}, {"state": "the products on the surface", "energy_eV": -1.85, "lengths_Å": {"C114–H117": 3.03, "H117–W75": 2.08, "C114–W70": 3.68}, "height_of_its_Hf_above_the_undisturbed_layer's_highest_heavy_atom_Å": 1.6, "bonded_neighbours_Å": {"W70": "H117 1.92, O105 2.07, 10 W at 2.64 to 3.13", "W75": "O98 2.08, H117 2.08, 10 W at 2.64 to 3.22", "C114": "H119 1.08, H118 1.09, N115 1.28", "H117": "W70 1.92, W79 1.98, W75 2.08"}, "bader_charges_e": {"W70": 0.49, "W75": 0.4, "C114": 0.76, "H117": -0.48}, "work_function_eV": 3.69, "dipole_e_Å": 1.11}], "positions_Å": {"the reaction's top": "W70 4.60 7.67 12.68; W75 4.45 10.51 12.66; Hf113 2.87 8.97 17.38; C114 5.30 8.00 15.69; N115 4.71 9.08 16.24; C116 5.59 10.24 16.33; H117 5.60 8.24 14.28; H118 6.36 7.85 15.89; H119 4.71 7.09 15.64; H120 6.57 9.95 16.72; H121 5.15 11.01 16.96; H122 5.75 10.67 15.33; C123 -0.31 9.35 17.01; N124 1.07 9.77 16.87; C125 1.16 11.14 16.43; H126 -0.84 9.46 16.05; H127 -0.38 8.31 17.30; H128 -0.84 9.96 17.75; H129 2.20 11.47 16.33; H130 0.65 11.83 17.11; H131 0.70 11.27 15.43; C132 3.96 6.22 18.53; N133 2.91 7.17 18.25; C134 1.68 6.86 18.96; H135 4.87 6.47 17.98; H136 3.67 5.20 18.23; H137 4.21 6.19 19.60; H138 0.94 7.66 18.84; H139 1.22 5.93 18.61; H140 1.86 6.77 20.04; C141 4.65 9.74 19.65; N142 3.53 10.19 18.85; C143 3.08 11.50 19.28; H144 5.01 8.76 19.31; H145 5.50 10.44 19.58; H146 4.38 9.65 20.71; H147 2.22 11.84 18.70; H148 2.79 11.49 20.34; H149 3.88 12.25 19.17"}, "notes_on_the_results": {"doubts": ["Its product has a HfC₈H₂₃N₄ with no bond to the face or the layer. Whether that would stay wasn't calculated."]}}], "not_searched": ["No further reaction was searched, since in the learned potential the precursor reacts freely with the face itself."], "rates": {"celsius": [150, 250, 350], "gas_pressure_Pa": 10, "log10_collisions_with_a_site_per_second": [4.1, 4.1, 4.0], "the_whole_molecule": {"vibrations": "estimated", "entropy_of_adsorption_J_per_mol_K_at_250_C_and_1_bar": -215, "desorption": {"log10_prefactor_per_second_at_250_C": 19.1, "arrhenius_activation_energy_eV_at_250_C": {"r²SCAN+rVV10": 1.34, "rev-vdW-DF2": 1.15, "optB88-vdW": 1.56}, "log10_rate_constant_per_second": {"r²SCAN+rVV10": [3.1, 6.2, 8.2], "rev-vdW-DF2": [5.3, 8.0, 9.7], "optB88-vdW": [0.5, 4.1, 6.5], "spread": [4.8, 3.9, 3.2]}}, "log10_share_of_sites_taken_if_it_did_not_react": {"r²SCAN+rVV10": [0.0, -2.1, -4.2], "rev-vdW-DF2": [-1.2, -3.9, -5.7], "optB88-vdW": [0.0, -0.3, -2.4], "spread": [1.2, 3.6, 3.3]}}, "reactions": [{"equation": "Hf(NMe₂)₄ → C₈H₂₃HfN₄* + H*, by C–H scission", "note": "By r²SCAN+rVV10 at 250 °C its H could return within a second, so its rate holds only if that H is carried off.", "vibrations": "estimated", "over_its_transition_state_from_the_bound_molecule": {"log10_prefactor_per_second_at_250_C": 11.1, "arrhenius_activation_energy_eV_at_250_C": {"rev-vdW-DF2": 0.07, "optB88-vdW": 0.1}, "log10_rate_constant_per_second": {"r²SCAN+rVV10": [11.3, 11.2, 11.2], "rev-vdW-DF2": [10.2, 10.4, 10.5], "optB88-vdW": [9.9, 10.1, 10.3], "spread": [1.4, 1.1, 0.9]}}, "log10_reverse_rate_constant_per_second": {"r²SCAN+rVV10": [5.1, 6.4, 7.3], "rev-vdW-DF2": [4.3, 5.8, 6.8], "optB88-vdW": [4.4, 5.9, 6.8], "spread": [0.8, 0.6, 0.5]}, "log10_chance_that_a_colliding_molecule_reacts_before_it_leaves": {"r²SCAN+rVV10": [0.0, 0.0, 0.0], "rev-vdW-DF2": [0.0, 0.0, -0.1], "optB88-vdW": [0.0, 0.0, 0.0], "spread": [0.0, 0.0, 0.1]}, "log10_rate_per_site_per_second": {"r²SCAN+rVV10": [4.1, 4.1, 4.0], "rev-vdW-DF2": [4.1, 4.1, 4.0], "optB88-vdW": [4.1, 4.1, 4.0], "spread": [0.0, 0.0, 0.0]}}]}}, "run_times": ["annealing of the layer with the learned potential PET-MAD and D3(BJ), 2 runs (112 to 119 atoms): 520 to 561 s each on 16 vCPUs (AMD EPYC).", "search for the precursor's poses on the layer with the learned potential PET-MAD and D3(BJ), 2 runs (149 to 156 atoms): 552 to 648 s each on 16 vCPUs (Intel Xeon).", "search for the precursor's reaction in the layer with the learned potential PET-MAD and D3(BJ), 2 runs (149 to 156 atoms): 1,587 to 2,581 s each on 16 vCPUs (AMD EPYC, Intel Xeon).", "r²SCAN+rVV10 relaxation of a molecule in the DFT code, with the learned potential PET-MAD choosing the steps (37 atoms): 141 s on 16 vCPUs (AMD EPYC).", "r²SCAN+rVV10 single point of a molecule in the DFT code, with a search for lower electronic states (37 atoms): 52 s on 16 vCPUs (AMD EPYC).", "r²SCAN+rVV10 relaxation, with the learned potential PET-MAD choosing the steps, 16 runs (112 to 156 atoms): 182 to 3,856 s each on 16 vCPUs (AMD EPYC, Intel Xeon).", "anneals by molecular dynamics, and relaxations with a learned potential, and not DFT, 6 runs (149 to 156 atoms): 150 to 191 s each on one shared H100.", "r²SCAN+rVV10 single point, with a search for lower electronic states, 9 runs (112 to 156 atoms): 1,657 to 6,431 s each on 16 vCPUs (AMD EPYC, Intel Xeon).", "r²SCAN+rVV10 search for a saddle in the DFT code, with the learned potential PET-MAD choosing the steps, 4 runs (149 to 156 atoms): 452 to 5,958 s each on 16 vCPUs (AMD EPYC, Intel Xeon).", "rev-vdW-DF2 single point, with a search for lower electronic states, 9 runs (112 to 156 atoms): 757 to 2,634 s each on 16 vCPUs (AMD EPYC, Intel Xeon).", "optB88-vdW single point, with a search for lower electronic states, 9 runs (112 to 156 atoms): 804 to 3,494 s each on 16 vCPUs (AMD EPYC, Intel Xeon).", "rev-vdW-DF2 single point of a molecule in the DFT code, with a search for lower electronic states (37 atoms): 38 s on 16 vCPUs (AMD EPYC).", "optB88-vdW single point of a molecule in the DFT code, with a search for lower electronic states (37 atoms): 36 s on 16 vCPUs (AMD EPYC)."]}